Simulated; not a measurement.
{"formula": "NaMgH3", "space_group": "Pnma", "property": "band gap", "method": {"name": "HSE06, without phonons or spin–orbit coupling, but for the values that name the coupling", "program": "dft"}, "values": {"band_gap_eV": 4.53, "gap_type": "direct", "valence_top_at": "Γ", "conduction_bottom_at": "Γ", "least_direct_gap_eV": 4.53, "band_gap_with_spin_orbit_eV": 4.53}, "structure": {"cell": {"a": 5.414, "b": 7.604, "c": 5.333}, "sites": [["Na", "4c", 0.0317, 0.25, 0.494], ["Mg", "4a", 0, 0, 0], ["H", "4c", -0.0245, 0.25, 0.92], ["H", "8d", 0.2074, 0.5418, 0.7062]], "relaxed_in": "r²SCAN", "starting_structure": "a measured one, of the deuterated compound, from the Crystallography Open Database"}, "ground_state": {"method": "r²SCAN", "program": "dft", "energy_above_hull_meV_per_atom": 0, "band_gap_eV": 4.14, "magnetic_order": "none"}, "notes_on_the_results": {"notes": ["Spin–orbit coupling doesn't change the gap in r²SCAN on this structure, and so is taken not to change HSE06's."], "on_the_method": {"known_error": "In our tests on crystals other than halides to which it gave 4 to 6 eV, HSE06 missed 14 measured band gaps by 0.4 eV on average, nearly always too narrow, and 28 edges of absorption by as much, either way."}}, "run_times": {"this_property": ["HSE06 single point with band energies (20 atoms, 24 k-points, bands at 3 k-points): 35 s on 16 vCPUs (Intel Xeon).", "r²SCAN+SOC single point with band energies (20 atoms, 36 k-points, with a search for the band edges over many further k-points): 8 s on 16 vCPUs (AMD EPYC).", "Together these used 11 vCPU-minutes.", "Of these, the runs added for a study of the band edges with spin–orbit coupling (methods run: r²SCAN+SOC) used 2.1 vCPU-minutes.", "A calculation may also rest on runs that weren't added for it."]}}